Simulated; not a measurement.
{"formula": "CsCuHgF6", "space_group": "Imma", "property": "relaxed structure and formation energy", "method": {"name": "r²SCAN", "program": "dft", "known_error": "On oxides and halides in our tests, it missed measured formation enthalpies by 0.07 eV per atom and volumes by 1% on average. Its competing phases and elements may have used any of our builds. Put on one zero, their energies agreed within 0.13 meV per atom in nine of ten, but about one magnetic run in fifty ended in another state."}, "notes": ["A learned potential took the relaxation's first steps, and DFT finished it. No distortion of lower symmetry was looked for, except any that an order of spins or orbitals brings, so the crystal may be unstable against one.", "The values with spin–orbit coupling rest on a further run, with no atom moved and the spins started along c. All the others leave it out.", "The hull is built from a list of measured and predicted phases of these elements, in the same method. Most of those were relaxed by a learned potential and then loosely by DFT, which in a few left the potential's cell as it was.", "In our tests the cohesive energies of 22 transition metals missed by 0.4 eV per atom on average, and a compound carries its elements' errors in proportion.", "A label such as F1 counts that element's sites, in the structure's order.", "The formation energy is relative to bcc Cs, fcc Cu, solid Hg and F₂ molecules.", "Our list of phases has no other structure of this formula, so none was compared.", "r²SCAN can choose the wrong magnetic order, or give one to a crystal that really has none."], "caution": "Some of these results are doubtful; see the notes after them.", "structure": {"cell": {"a": 7.475, "b": 7.714, "c": 10.282}, "sites": [["Cs", "4e", 0, 0.25, 0.5997], ["Cu", "4c", 0.25, 0.25, 0.25], ["Hg", "4a", 0, 0, 0], ["F", "4e", 0, 0.25, 0.228], ["F", "4e", 0, 0.25, 0.8967], ["F", "16j", 0.2384, 0.0781, 0.3793]], "relaxed_in": "r²SCAN", "before_relaxation": {"source": "a calculated one from the Alexandria database", "space_group": "Imma", "cell": {"a": 7.68, "b": 7.816, "c": 10.479}, "sites": [["Cs", "4e", 0, 0.25, 0.5997], ["Cu", "4c", 0.25, 0.25, 0.25], ["Hg", "4a", 0, 0, 0], ["F", "4e", 0, 0.25, 0.241], ["F", "4e", 0, 0.25, 0.8939], ["F", "16j", 0.2459, 0.0768, 0.3796]]}}, "values": {"formation_energy_eV_per_atom": -2.027, "energy_above_hull_meV_per_atom": 0, "cohesive_energy_eV_per_atom": 3.17, "band_gap_eV": 1.03, "gap_is_direct": true, "least_direct_gap_eV": 1.03, "density_g_per_cm3": 5.73, "volume_Å3_per_atom": 16.47, "magnetic_order": "antiferromagnetic", "kind_of_order_is_decided_in_this_method": true, "net_moment_μB_per_formula_unit": 0.0, "formation_energy_with_spin_orbit_eV_per_atom": -2.02, "band_gap_with_spin_orbit_eV": 0.94, "dimensions_of_bonding": 3, "is_polar": false, "nearest_neighbours_Å": {"Cu–F": 1.88, "Hg–F": 2.2, "Cs–F": 3.05}, "neighbours": {"Cs": "9 F (1 at 3.05, 4 at 3.10 and 4 at 3.17 Å) [3 more F at 3.74 to 3.82 Å]", "Cu": "6 F at 1.88 Å [CuF₆ octahedron]", "Hg": "6 F (2 at 2.20 and 4 at 2.39 Å) [HgF₆ octahedron, angles 70 to 110°]", "F1": "2 Cu at 1.88 Å (166° apart)", "F2": "2 Hg at 2.20 Å (122° apart) and 1 Cs at 3.05 Å", "F3": "1 Cu at 1.88 Å, 1 Hg at 2.39 Å (Cu–F–Hg 120°) and 2 Cs at 3.10 and 3.17 Å"}, "shortest_distances_of_other_pairs_Å": {"Cu–Hg": 3.72, "Cu–Cu": 3.74, "Hg–Hg": 3.86}, "lowest_mixture_of_other_formulas": [{"formula": "CsCuF4", "space_group": "P4/mmm", "share_of_atoms": 0.667, "formation_energy_eV_per_atom": -2.202, "structure_is_from": "our own calculations"}, {"formula": "HgF2", "space_group": "Fm-3m", "share_of_atoms": 0.333, "formation_energy_eV_per_atom": -1.614, "structure_is_from": "the Materials Project"}], "energy_above_that_mixture_meV_per_atom": -21}, "notes_on_the_results": {"notes": ["Through its 6 F, Cu shares corners with 2 Cu (Cu–F–Cu 166°) and 4 Hg. Through its 6 F, Hg shares corners with 4 Cu and 2 Hg (Hg–F–Hg 122°). That count leaves out Cs.", "The band gap is direct, at the zone-boundary point k = (0.5, 0, 0.5). Here k is in the reciprocal axes of the conventional cell.", "Without a U, the gap in r²SCAN of a compound with moments on an open d shell can be several times too narrow."]}, "run_times": {"relaxation_and_ground_state": ["The learned potential PET-MAD, first guess at the structure, which DFT may not use (18 atoms): 16 s on 4 vCPUs (Intel Xeon).", "r²SCAN single point, 4 runs (18 atoms): from 11 s (3×3×3 k-mesh, spin-polarised) to 20 s (72 k-points, spin-polarised, light settings) on 4 vCPUs (Intel Xeon), summing to 60 s.", "r²SCAN single point, 18 runs (spin-polarised): from 10 s (18 atoms, 72 k-points, light settings) to 42 s (36 atoms, 64 k-points, light settings) on 16 vCPUs (Intel Xeon), summing to 5.5 min.", "r²SCAN relaxation, 2 runs (18 atoms, spin-polarised): 16 s (3×3×3 k-mesh, 7 steps) and 35 s (5×5×5 k-mesh, 8 steps) on 16 vCPUs (Intel Xeon).", "r²SCAN single point with band energies, 3 runs (18 atoms, spin-polarised): from 8 s (3×3×3 k-mesh, bands at 15 k-points) to 21 s (5×5×5 k-mesh, bands at 81 k-points) on 16 vCPUs, summing to 45 s.", "r²SCAN+SOC single point with band energies (18 atoms, 3×3×3 k-mesh, bands at 15 k-points): 28 s on 16 vCPUs (Intel Xeon).", "Together these used 2.1 vCPU-hours."]}}